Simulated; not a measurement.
{"formula": "CrRh12Pt3", "space_group": "P4/mmm", "property": "relaxed structure and formation energy", "method": {"name": "r²SCAN", "program": "dft", "known_error": "On magnetic metals in our tests, it missed measured formation enthalpies by 0.08 eV per atom and volumes by 2% on average. Its competing phases and elements may have used any of our builds. Put on one zero, their energies agreed within 0.13 meV per atom in nine of ten, but about one magnetic run in fifty ended in another state."}, "notes": ["A learned potential took the relaxation's first steps, and DFT finished it. No distortion of lower symmetry was looked for, except any that an order of spins or orbitals brings, so the crystal may be unstable against one.", "The values with spin–orbit coupling rest on a further run, with no atom moved and the spins started along c. All the others leave it out.", "The hull is built from a list of measured and predicted phases of these elements, in the same method. Most of those were relaxed by a learned potential and then loosely by DFT, which in a few left the potential's cell as it was.", "In our tests the cohesive energies of 22 transition metals missed by 0.4 eV per atom on average, and a compound carries its elements' errors in proportion.", "The states at the Fermi level are averaged over about 0.1 eV.", "A label such as Rh1 counts that element's sites, in the structure's order.", "The formation energy is relative to antiferromagnetic bcc Cr, fcc Rh and fcc Pt.", "Our list of phases has no other structure of this formula, so none was compared.", "r²SCAN puts the magnetic metals Cr, Fe and Co too low in energy beside many of their compounds, so one that has been made can seem unstable, most of all where that element is among its competing phases. In our tests, the formation energies of CoSb, Co₂P, Zr₂Co, HfCo₂, FeGe, FeSi and Cr₃Si lay about 0.1 to 0.2 eV per atom above measured ones, but those of Pt's alloys with Cr or Fe (CrPt₃, FePt, FePt₃ and Fe₃Pt) lay about as far below.", "r²SCAN can give a metal moments that are too large, or that the real one lacks, and can choose the wrong order."], "values": {"formation_energy_eV_per_atom": -0.057, "energy_above_hull_meV_per_atom": 27, "cohesive_energy_eV_per_atom": 5.42, "band_gap_eV": 0.0, "states_at_fermi_level_per_eV_per_atom": 1.19, "unenhanced_sommerfeld_coefficient_mJ_per_K2_per_mol_of_atoms": 2.8, "density_g_per_cm3": 13.91, "volume_Å3_per_atom": 13.97, "magnetic_order": "ferrimagnetic", "kind_of_order_is_decided_in_this_method": true, "net_moment_μB_per_formula_unit": 0.0, "formation_energy_with_spin_orbit_eV_per_atom": -0.063, "band_gap_with_spin_orbit_eV": 0.0, "states_at_fermi_level_with_spin_orbit_per_eV_per_atom": 1.18, "dimensions_of_bonding": 3, "is_polar": false, "nearest_neighbours_Å": {"Cr–Rh": 2.66, "Rh–Rh": 2.66, "Rh–Pt": 2.7}, "neighbours": {"Cr": "12 Rh (8 at 2.66 and 4 at 2.70 Å) [cuboctahedron]", "Rh1": "8 Rh at 2.66 Å and 4 Cr at 2.70 Å [cuboctahedron]", "Rh2, Rh3 and Rh5": "4 Pt at 2.70 to 2.71 Å and 8 Rh at 2.70 to 2.73 Å [cuboctahedron]", "Rh4": "2 Cr at 2.66 Å, 8 Rh (2 at 2.66, 4 at 2.70 and 2 at 2.72 Å) and 2 Pt at 2.74 Å [cuboctahedron]", "Pt1 and Pt2": "12 Rh at 2.70 to 2.74 Å [cuboctahedron]"}, "shortest_distances_of_other_pairs_Å": {"Cr–Cr": 3.82, "Pt–Pt": 3.82, "Cr–Pt": 3.83}, "lowest_mixture_of_other_formulas": [{"formula": "Rh8Pt", "space_group": "I4/mmm", "share_of_atoms": 0.562, "formation_energy_eV_per_atom": -0.012, "structure_is_from": "Alexandria"}, {"formula": "Rh", "share_of_atoms": 0.25}, {"formula": "CrPt2", "space_group": "I4/mmm", "share_of_atoms": 0.188, "formation_energy_eV_per_atom": -0.413, "structure_is_from": "our own calculations"}], "energy_above_that_mixture_meV_per_atom": 27}, "structure": {"cell": {"a": 3.82, "c": 15.314}, "sites": [["Cr", "1a", 0, 0, 0], ["Rh", "1c", 0.5, 0.5, 0], ["Rh", "1d", 0.5, 0.5, 0.5], ["Rh", "2h", 0.5, 0.5, 0.2476], ["Rh", "4i", 0, 0.5, 0.1211], ["Rh", "4i", 0, 0.5, 0.3745], ["Pt", "1b", 0, 0, 0.5], ["Pt", "2g", 0, 0, 0.2498]], "relaxed_in": "r²SCAN", "before_relaxation": {"source": "a calculated one from the Alexandria database", "space_group": "P4/mmm", "cell": {"a": 3.851, "c": 15.442}, "sites": [["Cr", "1a", 0, 0, 0], ["Rh", "1c", 0.5, 0.5, 0], ["Rh", "1d", 0.5, 0.5, 0.5], ["Rh", "2h", 0.5, 0.5, 0.2468], ["Rh", "4i", 0, 0.5, 0.1193], ["Rh", "4i", 0, 0.5, 0.3742], ["Pt", "1b", 0, 0, 0.5], ["Pt", "2g", 0, 0, 0.249]]}}, "run_times": {"relaxation_and_ground_state": ["The learned potential PET-OMat, first guess at the structure, which DFT may not use (16 atoms): 8 s on 4 vCPUs (Intel Xeon).", "r²SCAN single point, 2 runs (16 atoms, spin-polarised): 56 s (36 k-points) and 2.5 min (200 k-points, light settings) on 4 vCPUs (Intel Xeon).", "r²SCAN relaxation (16 atoms, 196 k-points, spin-polarised, 5 steps): 42 s on 16 vCPUs (Intel Xeon).", "r²SCAN single point, 2 runs (16 atoms, 200 k-points, light settings): 25 s and 41 s (spin-polarised) on 4 vCPUs (Intel Xeon).", "r²SCAN single point, 11 runs (spin-polarised): from 13 s (16 atoms, 256 k-points, light settings) to 2.8 min (32 atoms, 576 k-points) on 16 vCPUs, summing to 9.2 min.", "r²SCAN single point with band energies (16 atoms, 1,152 k-points, bands at 111 k-points, spin-polarised): 95 s on 16 vCPUs (Intel Xeon).", "r²SCAN single point with density of states (16 atoms, 98 k-points, 784-point k-mesh for the density of states, spin-polarised): 31 s on 16 vCPUs (Intel Xeon).", "r²SCAN+SOC single point with density of states (16 atoms, 98 k-points, 784-point k-mesh for the density of states): 52 s on 16 vCPUs (Intel Xeon).", "Together these used 3.7 vCPU-hours."]}}